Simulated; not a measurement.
{"formula": "ZnVO3F", "space_group": "P2_1/m", "property": "Seebeck coefficient against doping and temperature", "of": {"carriers": "holes"}, "method": {"name": "Boltzmann equation at a constant relaxation time, on HSE06's bands with spin–orbit coupling, as our own script fitted them to its levels and r²SCAN's", "program": "The DFT code and BoltzTraP2 26.3.1", "known_error": "In our only tests with gaps over 1 eV in r²SCAN, on three oxides and TiCoSb, whose gaps reach 2.2 eV, it fell short of all 14 measured coefficients, typically by a third."}, "notes": ["BoltzTraP2 interpolated the bands from 424 k-points that symmetry leaves distinct, and misses further points near the edges by about 2 meV.", "Each mass is that of one parabolic band with as many holes and the same conductivity or Seebeck coefficient.", "The values without an axis are for grains of all orientations side by side. In so low a symmetry the axes are the conductivity's principal ones, which are found anew at each doping and temperature.", "While one sign of carrier conducts, the coefficient depends on how the relaxation time changes with energy, and not on its length. The second set of values has scattering in proportion to the density of states, which in doped crystals missed measurements by more, nearly always falling short, and sometimes had the wrong sign.", "Doping only moves the Fermi level in the static crystal's bands, which is crude at 10²¹ per cm³. Phonon drag and polarons are left out, and whether the crystal can be so doped or so heated isn't calculated.", "The remaining notes are on the crystal's structure and ground state.", "In our tests on thirteen oxides of pentavalent V, the gap in r²SCAN was from 13% narrower than the measured one to 30% wider, and more often wider."], "caution": "Some of these results are doubtful; see the notes after them.", "structure": {"cell": {"a": 6.295, "b": 3.408, "c": 6.534, "beta": 111.3}, "sites": [["Zn", "2e", 0.1566, 0.25, 0.2056], ["V", "2e", 0.3214, 0.25, 0.7804], ["O", "2e", 0.0958, 0.25, 0.8798], ["O", "2e", 0.1893, 0.25, 0.5165], ["O", "2e", 0.5835, 0.25, 0.147], ["F", "2e", 0.6437, 0.25, 0.7385]], "relaxed_in": "r²SCAN", "starting_structure": "a calculated one from the Open Quantum Materials Database"}, "values": {"net_doping_per_cm3": [1e+18, 1e+19, 1e+20, 1e+21], "seebeck_coefficient_microvolt_per_K": {"300 K": [809, 610, 412, 218], "600 K": [868, 670, 471, 273], "900 K": [897, 699, 501, 302]}, "seebeck_coefficient_with_scattering_by_density_of_states_microvolt_per_K": {"300 K": [757, 559, 362, 176], "600 K": [848, 650, 452, 258], "900 K": [897, 699, 501, 304]}, "seebeck_coefficient_by_axis_microvolt_per_K": {"best conducting": {"300 K": [801, 603, 405, 209], "600 K": [854, 656, 457, 258], "900 K": [879, 680, 482, 283]}, "second": {"300 K": [814, 616, 418, 225], "600 K": [878, 680, 482, 284], "900 K": [915, 716, 518, 320]}, "third": {"300 K": [823, 624, 427, 235], "600 K": [886, 687, 489, 290], "900 K": [905, 706, 508, 308]}}, "conductivity_over_relaxation_time_1e18_per_ohm_m_s": {"300 K": [0.0092, 0.092, 0.91, 8.9], "600 K": [0.0072, 0.072, 0.72, 7.0], "900 K": [0.006, 0.06, 0.6, 5.9]}, "conductivity_over_relaxation_time_by_axis_1e18_per_ohm_m_s": {"best conducting": {"300 K": [0.014, 0.14, 1.4, 14], "600 K": [0.01, 0.1, 1.0, 9.8], "900 K": [0.0079, 0.079, 0.79, 7.6]}, "second": {"300 K": [0.0097, 0.097, 0.97, 9.5], "600 K": [0.0082, 0.082, 0.82, 8.0], "900 K": [0.0073, 0.073, 0.72, 7.1]}, "third": {"300 K": [0.0036, 0.036, 0.36, 3.5], "600 K": [0.0033, 0.033, 0.33, 3.2], "900 K": [0.0029, 0.029, 0.29, 2.9]}}, "fermi_level_below_the_valence_band_top_eV": {"300 K": [-0.18, -0.12, -0.06, 0.01], "600 K": [-0.41, -0.3, -0.18, -0.05], "900 K": [-0.67, -0.49, -0.31, -0.12]}, "conductivity_mass_in_electron_masses": {"300 K": [3.1, 3.1, 3.1, 3.2], "600 K": [3.9, 3.9, 3.9, 4.0], "900 K": [4.7, 4.7, 4.7, 4.8]}, "seebeck_mass_in_electron_masses": {"300 K": [11, 11, 11, 11], "600 K": [9.1, 9.1, 9.1, 8.8], "900 K": [7.6, 7.6, 7.6, 7.4]}, "highest_power_factor_over_relaxation_time_1e10_W_per_m_K2_s": {"300 K": 42, "600 K": 52, "900 K": 54}, "doping_at_that_power_factor_per_cm3": {"300 K": 1e+21, "600 K": 1e+21, "900 K": 1e+21}, "seebeck_coefficient_at_that_power_factor_microvolt_per_K": {"300 K": 218, "600 K": 273, "900 K": 302}, "gap_of_these_bands_eV": 4.04}, "ground_state": {"method": "r²SCAN", "program": "dft", "energy_above_hull_meV_per_atom": 16, "magnetic_order": "none"}, "notes_on_the_results": {"notes": ["The bands are r²SCAN's, corrected by a fit to HSE06's own levels at 68 k-points. Near the edges the fit misses a point that is left out of it by about 8 meV, on average.", "The bands have a gap of 4.04 eV, against a gap of 2.80 eV in r²SCAN with spin–orbit coupling.", "Within 0.3 eV of their top, the valence bands have maxima at a point near k = (0, 0.28, 0) (2 valleys), at the zone-boundary point k = (0.5, 0.5, −0.5) (one valley, shared by 2 bands, 0.01 eV lower), at a point near k = (0, 0.24, 0) (2 valleys, 0.05 eV lower), at a point near k = (0.37, 0.03, 0.33) (2 valleys, 0.07 eV lower) and further off at other points. Here k is in the reciprocal axes of the conventional cell. Valleys with a barrier of under 15 meV between them count as one.", "The highest power factor is sought among the dopings of 10¹⁷ to 10²¹ per cm³ that give the coefficient the carriers' own sign, and leave the Fermi level within 0.5 eV of the gap. At 300, 600 and 900 K it is still rising at one of those limits.", "The remaining notes are on the crystal's structure and ground state.", "The crystal's relaxation began in space group P-1 with 12 atoms in the primitive cell, and ended within 0.03 Å of the higher symmetry of space group P2_1/m."]}, "run_times": {"this_property": ["r²SCAN+SOC single point with band energies, 7 runs (12 atoms, 80 k-points): from 15 s (bands at 67 k-points) to 47 s (bands at 76 k-points) on 16 vCPUs (Intel Xeon), summing to 3.2 min.", "Gaussian-process model of a hybrid's correction to the bands, 4 runs: 2 to 4 s each on 4 vCPUs (Intel Xeon), summing to 12 s.", "HSE06+SOC single point with band energies, 3 runs (12 atoms, 30 k-points, light settings): from 27 s (bands at 16 k-points) to 85 s (bands at 20 k-points) on 16 vCPUs, summing to 3.0 min.", "BoltzTraP2, band interpolation and Boltzmann transport (12 atoms, 13 bands, 424 irreducible k-points): 7 s on 4 vCPUs (Intel Xeon).", "BoltzTraP2, band interpolation and search for valleys (12 atoms, 13 bands, 424 irreducible k-points): 3 s on 4 vCPUs (Intel Xeon).", "Together these used 1.7 vCPU-hours."]}}